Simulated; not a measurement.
{"formula": "KNbV2O8", "space_group": "Pnma", "property": "relaxed structure and formation energy", "method": {"name": "r²SCAN", "program": "dft", "known_error": "On oxides and halides in our tests, it missed measured formation enthalpies by 0.07 eV per atom and volumes by 1% on average. Its competing phases and elements may have used any of our builds. Put on one zero, their energies agreed within 0.13 meV per atom in nine of ten, but about one magnetic run in fifty ended in another state."}, "notes": ["The hull is built from a list of measured and predicted phases of these elements, in the same method. Most of those were relaxed by a learned potential and then loosely by DFT, which in a few left the potential's cell as it was.", "In our tests the cohesive energies of 22 transition metals missed by 0.4 eV per atom on average, and a compound carries its elements' errors in proportion.", "A label such as V1 counts that element's sites, in the structure's order.", "The formation energy is relative to bcc K, bcc Nb, bcc V and O₂ molecules.", "In a chromate or an alkali metal's vanadate, the gap in r²SCAN can be too wide, as four were by 15 to 23% in our tests."], "structure": {"cell": {"a": 15.12, "b": 5.585, "c": 8.62}, "sites": [["K", "4c", 0.1263, 0.25, 0.0488], ["Nb", "4c", 0.3793, 0.25, 0.1784], ["V", "4c", 0.2113, 0.25, 0.4769], ["V", "4c", 0.4757, 0.25, 0.7867], ["O", "4c", 0.1301, 0.25, 0.3571], ["O", "4c", 0.3105, 0.25, 0.3699], ["O", "4c", 0.3923, 0.25, 0.6706], ["O", "4c", 0.443, 0.25, 0.9788], ["O", "8d", 0.0425, 0.0019, 0.76], ["O", "8d", 0.2036, 0.5072, 0.5905]], "relaxed_in": "r²SCAN", "before_relaxation": {"source": "a calculated one from the Materials Project", "space_group": "Pnma", "cell": {"a": 15.202, "b": 5.682, "c": 8.707}, "sites": [["K", "4c", 0.1257, 0.25, 0.0507], ["Nb", "4c", 0.3836, 0.25, 0.19], ["V", "4c", 0.2127, 0.25, 0.4874], ["V", "4c", 0.471, 0.25, 0.7905], ["O", "4c", 0.1337, 0.25, 0.359], ["O", "4c", 0.3155, 0.25, 0.3836], ["O", "4c", 0.38, 0.25, 0.6884], ["O", "4c", 0.4484, 0.25, 0.9882], ["O", "8d", 0.036, 0.0011, 0.7688], ["O", "8d", 0.1995, 0.5069, 0.601]]}}, "values": {"formation_energy_eV_per_atom": -2.655, "energy_above_hull_meV_per_atom": 0, "cohesive_energy_eV_per_atom": 5.93, "band_gap_eV": 2.92, "gap_is_direct": false, "least_direct_gap_eV": 2.96, "density_g_per_cm3": 3.3, "volume_Å3_per_atom": 15.16, "magnetic_order": "none", "dimensions_of_bonding": 3, "is_polar": false, "nearest_neighbours_Å": {"V–O": 1.6, "Nb–O": 1.95, "K–O": 2.66}, "neighbours": {"K": "11 O at 2.66 to 3.35 Å [2 more O at 3.93 to 4.01 Å]", "Nb": "6 O (1 at 1.95, 3 at 1.97 and 2 at 2.00 Å) [NbO₆ octahedron]", "V1 and V2": "4 O at 1.60 to 1.76 Å [VO₄ tetrahedron, angles 104 to 113°]", "O1": "1 V at 1.60 Å and 1 K at 2.66 Å", "O2 and O5": "1 V at 1.76 Å, 1 Nb at 1.95 to 1.97 Å (V–O–Nb 146 to 154°) and 2 K at 3.12 to 3.35 Å", "O3": "1 V at 1.61 Å and 2 K at 3.00 Å", "O4": "1 V at 1.73 Å and 1 Nb at 1.97 Å (V–O–Nb 167°)", "O6": "1 V at 1.74 Å, 1 Nb at 2.00 Å (V–O–Nb 145°) and 1 K at 2.93 Å"}, "shortest_distances_of_other_pairs_Å": {"Nb–V": 3.56, "K–V": 3.68, "K–Nb": 3.98}, "lowest_mixture_of_other_formulas": [{"formula": "K3V5O14", "space_group": "P31m", "share_of_atoms": 0.55, "formation_energy_eV_per_atom": -2.544, "structure_is_from": "the Materials Project"}, {"formula": "NbVO5", "space_group": "Pnma", "share_of_atoms": 0.292, "formation_energy_eV_per_atom": -2.718, "structure_is_from": "the Materials Project"}, {"formula": "KNb5O13", "space_group": "Pbcm", "share_of_atoms": 0.158, "formation_energy_eV_per_atom": -2.877, "structure_is_from": "the Materials Project"}], "energy_above_that_mixture_meV_per_atom": -8}, "notes_on_the_results": {"notes": ["DFT reaches this structure both by itself and after a learned potential has taken the relaxation's first steps. No distortion of lower symmetry was looked for, except any that an order of spins or orbitals brings, so the crystal may be unstable against one.", "Through its 6 O, Nb shares corners with 6 V. Through its 4 O, each V shares corners with 3 Nb. That count leaves out K.", "Another structure of this formula, one from Alexandria in space group C2/m, lies 2 meV per atom above the crystal, which counts as a tie, and its volume is about 9% larger.", "The relaxed crystal is itself among the listed phases, one from the Materials Project, and the Materials Project or the COD lists a sample in its space group.", "No moments survive from a start with parallel spins.", "The band gap is indirect, from a point near k = (0, 0.36, 0.42) to a point near k = (0, 0.27, 0). The least direct gap lies at a point near k = (0, 0.3, 0). Here k is in the reciprocal axes of the conventional cell."]}, "run_times": {"relaxation_and_ground_state": ["The learned potential PET-OMat, first guess at the structure, which DFT may not use (48 atoms): 19 s on 4 vCPUs (AMD EPYC).", "r²SCAN single point, 3 runs (48 atoms): from 16 s (12 k-points, spin-polarised) to 19 s (60 k-points) on 16 vCPUs (AMD EPYC), summing to 54 s.", "r²SCAN relaxation, 2 runs (48 atoms, 12 k-points): 17 s (6 steps) and 26 s (10 steps) on 16 vCPUs (AMD EPYC).", "r²SCAN single point with band energies, 3 runs (48 atoms, 12 k-points): from 20 s (bands at 32 k-points) to 28 s (bands at 46 k-points) on 16 vCPUs (AMD EPYC), summing to 73 s.", "Together these used 47 vCPU-minutes."]}}